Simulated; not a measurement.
{"formula": "SrSc2(SeO3)4", "space_group": "P-1", "property": "relaxed structure and formation energy", "method": {"name": "r²SCAN", "program": "dft", "known_error": "On oxides and halides in our tests, it missed measured formation enthalpies by 0.07 eV per atom and volumes by 1% on average. Its competing phases and elements may have used any of our builds. Put on one zero, their energies agreed within 0.13 meV per atom in nine of ten, but about one magnetic run in fifty ended in another state."}, "notes": ["A learned potential took the relaxation's first steps, and DFT finished it. No distortion of lower symmetry was looked for, except any that an order of spins or orbitals brings, so the crystal may be unstable against one.", "The hull is built from a list of measured and predicted phases of these elements, in the same method. Most of those were relaxed by a learned potential and then loosely by DFT, which in a few left the potential's cell as it was.", "In our tests the cohesive energies of 22 transition metals missed by 0.4 eV per atom on average, and a compound carries its elements' errors in proportion.", "A label such as Sc1 counts that element's sites, in the structure's order.", "Our list of phases has no other structure of this formula, so none was compared.", "The gap in r²SCAN is typically 20 to 30% too narrow, by our tests."], "values": {"formation_energy_eV_per_atom": -1.978, "energy_above_hull_meV_per_atom": 2, "cohesive_energy_eV_per_atom": 4.82, "band_gap_eV": 4.53, "gap_is_direct": true, "least_direct_gap_eV": 4.53, "density_g_per_cm3": 3.95, "volume_Å3_per_atom": 15.18, "magnetic_order": "none", "dimensions_of_bonding": 3, "is_polar": false, "nearest_neighbours_Å": {"Se–O": 1.68, "Sc–O": 2.05, "Sr–O": 2.54}, "neighbours": {"Sr": "8 O at 2.54 to 2.96 Å [2 more O at 3.46 Å]", "Sc1": "6 O (2 at 2.06, 2 at 2.09 and 2 at 2.13 Å) [ScO₆ octahedron, angles 82 to 98°]", "Sc2": "6 O (2 at 2.05, 2 at 2.12 and 2 at 2.19 Å) [ScO₆ octahedron]", "Se1 and Se2": "3 O at 1.68 to 1.73 Å [SeO₃ trigonal pyramid]", "O1 and O5": "1 Se at 1.68 to 1.69 Å and 1 Sc at 2.05 to 2.06 Å (Se–O–Sc 132 to 142°)", "O2 and O3": "1 Se at 1.71 to 1.73 Å, 1 Sc at 2.13 to 2.19 Å (Se–O–Sc 115 to 121°) and 1 Sr at 2.54 to 2.66 Å", "O4 and O6": "1 Se at 1.69 to 1.71 Å, 1 Sc at 2.09 to 2.12 Å (Se–O–Sc 121 to 128°) and 1 Sr at 2.89 to 2.96 Å"}, "shortest_distances_of_other_pairs_Å": {"Sr–Sc": 3.88}, "lowest_mixture_of_other_formulas": [{"formula": "Sr3Sc2(SeO3)6", "space_group": "R-3c", "share_of_atoms": 0.509, "formation_energy_eV_per_atom": -2.021, "structure_is_by_analogy": true}, {"formula": "Sc2(SeO3)3", "space_group": "P6_3/m", "share_of_atoms": 0.491, "formation_energy_eV_per_atom": -1.937, "structure_is_from": "the Materials Project"}], "energy_above_that_mixture_meV_per_atom": 2}, "structure": {"cell": {"a": 5.323, "b": 7.026, "c": 7.769, "alpha": 85.86, "beta": 89.14, "gamma": 84.6}, "sites": [["Sr", "1a", 0, 0, 0], ["Sc", "1b", 0, 0, 0.5], ["Sc", "1e", 0.5, 0.5, 0], ["Se", "2i", 0.0111, 0.5472, 0.7337], ["Se", "2i", 0.478, 0.1924, 0.6921], ["O", "2i", 0.023, 0.7098, 0.5642], ["O", "2i", 0.1489, 0.6528, 0.8983], ["O", "2i", 0.2365, 0.9385, 0.2835], ["O", "2i", 0.2837, 0.0168, 0.6795], ["O", "2i", 0.3016, 0.4285, 0.2198], ["O", "2i", 0.4161, 0.2388, 0.9029]], "relaxed_in": "r²SCAN", "before_relaxation": {"source": "a guess, made by putting other elements into another crystal's structure, and relaxing or resizing it with learned potentials", "space_group": "P-1", "cell": {"a": 5.329, "b": 7.036, "c": 7.76, "alpha": 85.64, "beta": 89.47, "gamma": 84.33}, "sites": [["Sr", "1a", 0, 0, 0], ["Sc", "1b", 0, 0, 0.5], ["Sc", "1e", 0.5, 0.5, 0], ["Se", "2i", 0.0069, 0.548, 0.7353], ["Se", "2i", 0.476, 0.191, 0.6925], ["O", "2i", 0.0219, 0.7103, 0.565], ["O", "2i", 0.1455, 0.6523, 0.9009], ["O", "2i", 0.2381, 0.9411, 0.2854], ["O", "2i", 0.2792, 0.017, 0.6841], ["O", "2i", 0.3057, 0.425, 0.2203], ["O", "2i", 0.4223, 0.2379, 0.9039]]}}, "notes_on_the_results": {"notes": ["Through its 8 O, Sr shares edges with 2 Sc and 2 Se, and corners with 4 Sc and 4 Se. Through its 6 O, Sc1 shares edges with 2 Sr, and corners with 6 Se. Through its 6 O, Sc2 shares corners with 4 Sr and 6 Se. Through its 3 O, Se1 shares corners with 1 Sr and 3 Sc. Through its 3 O, Se2 shares an edge with 1 Sr, and corners with 1 Sr and 3 Sc.", "The formation energy is relative to fcc Sr (ferromagnetic in r²SCAN, unlike the real metal; the moments lower that metal by about 8 meV per Sr atom), hcp Sc (ferromagnetic in r²SCAN, unlike the real metal; the moments lower that metal by about 40 meV per Sc atom), trigonal Se and O₂ molecules.", "The relaxed crystal is itself among the listed phases, one built by analogy with a form of BaSc₂Se₄O₁₂.", "No moments survive from a start with parallel spins.", "The band gap is direct, at the zone-boundary point k = (0.5, 0.5, 0). The conduction bands are as low at the zone-boundary point k = (0.5, 0, 0.5), to within 0.01 eV. Here k is in the reciprocal axes of the conventional cell."]}, "run_times": {"relaxation_and_ground_state": ["The learned potential PET-MAD, first guess at the structure, which DFT may not use (19 atoms): 15 s on 4 vCPUs (AMD EPYC).", "r²SCAN single point, 2 runs (19 atoms): 7 s (36 k-points, spin-polarised) and 13 s (144 k-points) on 16 vCPUs (AMD EPYC).", "r²SCAN relaxation (19 atoms, 36 k-points, 7 steps): 14 s on 16 vCPUs (AMD EPYC).", "r²SCAN single point with band energies, 2 runs (19 atoms, 36 k-points): 9 s (bands at 31 k-points) and 16 s (bands at 130 k-points) on 16 vCPUs (AMD EPYC).", "r²SCAN single point with band energies (19 atoms, 36 k-points, bands at 15 k-points): 19 s on 4 vCPUs (AMD EPYC).", "Together these used 18 vCPU-minutes."]}}